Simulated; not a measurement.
{"formula": "CsOH·3H2O", "space_group": "P2_1/c", "property": "point defect", "of": {"defect": "interstitial Li"}, "method": {"name": "DD-RSH-CAM supercell at one k-point, with the atoms held where r²SCAN+rVV10 left them after a search in PBEsol, and corrected for its size", "program": "VASP 6.6.1, with our DFT code for the band gap and the permittivities, and pydefect 0.10.1 for the correction"}, "notes": ["Charges from +1 to −1 were calculated, in a supercell of 96 atoms whose images lie 10.4 Å apart. There, at one mean-value k-point, away from Γ, VASP relaxed seven defect structures with PBEsol, and then, with r²SCAN+rVV10, the best at each charge that the defect held. A relaxation stops, often at its first step in the second functional, once it is predicted to gain under 4 meV more in the first or 8 meV in the second, and that gain is counted. One that runs out of steps may have up to 50 meV left. The size correction (after Kumagai and Oba) uses a static permittivity of 6.7 to 7.7 by axis.", "In our tests on nine oxides of Zn, Cd or main-group metals, DD-RSH-CAM's gap was always wider than the measured one, by 0.7 eV on average. So this gap may be too wide, and levels may lie nearer one edge or both than is given.", "The remaining notes are on the crystal's structure and ground state.", "The gap in r²SCAN+rVV10 is typically 20 to 30% too narrow, by our tests."], "caution": "Some of these results are doubtful; see the notes after them.", "structure": {"cell": {"a": 8.597, "b": 5.923, "c": 12.125, "beta": 127.78}, "sites": [["Cs", "4e", 0.1822, 0.1578, 0.2428], ["O", "4e", 0.002, 0.7067, 0.0973], ["O", "4e", 0.2696, 0.6281, 0.4361], ["O", "4e", 0.3042, 0.5345, 0.111], ["O", "4e", 0.4957, 0.1831, 0.1369], ["H", "4e", 0.1129, 0.1207, 0.4807], ["H", "4e", 0.1152, 0.6448, 0.1048], ["H", "4e", 0.3013, 0.6491, 0.0518], ["H", "4e", 0.3419, 0.5129, 0.5102], ["H", "4e", 0.3532, 0.6577, 0.4073], ["H", "4e", 0.4294, 0.6295, 0.263], ["H", "4e", 0.4235, 0.1724, 0.6268]], "relaxed_in": "r²SCAN+rVV10", "starting_structure": "a measured one from the Crystallography Open Database"}, "values": {"host_band_gap_eV": 9.53, "stable_charges": [1, 0], "further_charges_may_be_stable": true, "transition_levels": [{"charges": "+1/0", "above_valence_band_eV": 8.49, "below_conduction_band_eV": 1.04}]}, "ground_state": {"method": "r²SCAN+rVV10", "program": "our DFT code", "energy_above_hull_meV_per_atom": 0, "magnetic_order": "none"}, "notes_on_the_results": {"notes": ["VASP then ran DD-RSH-CAM on three of the defect's structures and on the perfect cell, with the atoms held. Those are the states that were stable in r²SCAN or might become so, and the hybrid hasn't tested any other charge. The valence-band top is the perfect cell's highest level, moved by r²SCAN's step from its k-point to the true top, and the gap of 9.5 eV is DD-RSH-CAM's by our DFT code. DD-RSH-CAM's share of exact exchange falls from 100% at short range to 43% at long range, which is the inverse of the crystal's electronic permittivity, and is half way between at 0.4 Å.", "The study in r²SCAN has these doubts. A charge more negative than 0 would be unusual for this defect, and isn't counted. Whether a charge more negative than 0 is stable isn't known, since that turns on an energy that this method can't give. The hybrid ran only on its structures, so a level beside a charge of −1 isn't settled here either.", "As the Fermi level rises through the gap, the defect's charge seems to go from +1 to 0, then −1. (+1/0) lies 8.49 eV above the valence-band top and 1.04 eV below the conduction-band bottom. (0/−1) isn't settled, and came out 8.85 eV above the valence-band top and 0.68 eV below the conduction-band bottom.", "Counting from the valence-band top, the study from r²SCAN+rVV10's energies, in HSE06's gap of 6.5 eV, has (+1/0) at 6.27 eV; (0/−1) at 6.37 eV. That puts (+1/0) 0.24 eV and (0/−1) 0.14 eV below HSE06's conduction-band bottom. Not all of that study's levels are settled.", "At a charge of +1, it has 3 O at 1.87 to 1.91 Å and 1 H at 2.27 Å, and one O atom has moved 0.9 Å towards it. At a charge of 0, with one unpaired electron and 61% of the atoms' spin on one Li and one O, it has 2 O at 1.84 Å, and one H atom has moved 2.2 Å away from it. At a charge of −1, it has 2 O at 1.86 to 1.96 Å, and one H atom has moved 2.2 Å away from it.", "At a charge of −1, DD-RSH-CAM leaves a force of 1.7 eV/Å, net of any in the perfect cell, on an atom, so that state might gain up to some tenths of an eV by relaxing.", "At a charge of −1 the defect has more electrons than its kind usually holds. The extra electrons may be trapped on the host's atoms beside it, and no run shows whether they would be lower if trapped far away.", "Only its likeliest places were calculated, so a lower one may have been missed. At a charge of 0 and −1 it has pushed one H so far that it may have taken that atom's site, and left that atom as the interstitial. The two may then cost less apart. Only the nearest neighbours are listed, so longer bonds may be left out.", "The remaining notes are on the crystal's structure and ground state.", "Its volume ends 6% smaller than in the measured structure from which it began. The calculation leaves out thermal and zero-point expansion."], "on_the_method": {"known_error": "This sort of defect wasn't checked systematically, but donors' levels deeper than 0.1 eV were 0.4 eV from measured ones on average, and anion vacancies' 0.2 eV."}}, "run_times": {"this_property": ["Our DFT code, r²SCAN DFPT permittivity and Born charges with their ground state (48 atoms, 24 k-points, further k-points of its own for the field's response): 58 s on 16 vCPUs (Intel Xeon).", "Our DFT code, RPA@r²SCAN dielectric matrix at one q-point with its ground state (48 atoms, 2 k-points, 2,036 empty bands, 150 eV screening cutoff): 73 s on 16 vCPUs (AMD EPYC).", "Our DFT code, DD-RSH-CAM single point (48 atoms, 12 k-points): 74 s on 16 vCPUs (AMD EPYC).", "Our DFT code, DD-RSH-CAM's screened stand-in single point with band energies (48 atoms, 12 k-points, bands at 2 k-points): 1.7 min on 16 vCPUs (AMD EPYC).", "Our DFT code, r²SCAN single point, 2 runs (48 atoms): 7 s (24 k-points) and 13 s (80 k-points) on 16 vCPUs (AMD EPYC).", "Our DFT code, r²SCAN single point with band energies, 2 runs (48 atoms, 24 k-points): 8 s (bands at 21 k-points) and 16 s (bands at 72 k-points) on 16 vCPUs (AMD EPYC).", "Our DFT code, HSE06 single point with band energies (48 atoms, 12 k-points, bands at 2 k-points): 1.9 min on 16 vCPUs (AMD EPYC).", "Our DFT code, r²SCAN single point with band energies (48 atoms, 48 k-points, bands at 4 k-points): 9 s on 16 vCPUs (AMD EPYC).", "Our DFT code, r²SCAN DFPT Γ-point phonons, permittivity and Born charges with their ground state (48 atoms, 24 k-points, further k-points of its own for the field's response): 74 s on 16 vCPUs (AMD EPYC).", "pydefect, finite-size charge corrections, 9 runs: 2 to 3 s each on 4 vCPUs, summing to 24 s.", "Its runs, timed or not, include those on the perfect crystal, and the semilocal search for the defect's structures."]}}